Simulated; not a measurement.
{"formula": "NiMnO2(OH)", "space_group": "Cmc2_1", "property": "relaxed structure and formation energy", "method": {"name": "r²SCAN+U (U = 2.4 eV on Ni and 1.7 eV on Mn)", "program": "dft", "known_error": "On oxides and halides with a U in our tests, it missed measured formation enthalpies by 0.03 eV per atom and volumes by 1% on average. Its competing phases and elements may have used any of our builds. Put on one zero, their energies agreed within 0.13 meV per atom in nine of ten, but about one magnetic run in fifty ended in another state."}, "notes": ["A learned potential took the relaxation's first steps, and DFT finished it. No distortion of lower symmetry was looked for, except any that an order of spins or orbitals brings, so the crystal may be unstable against one.", "The hull is built from a list of measured and predicted phases of these elements, in the same method. Most of those were relaxed by a learned potential and then loosely by DFT, which in a few left the potential's cell as it was.", "The energies of the metals with a U, and of O₂, F₂ and Cl₂, each have a shift that is fitted to measured formation enthalpies.", "A label such as O1 counts that element's sites, in the structure's order.", "The formation energy is relative to Ni's fitted energy, Mn's fitted energy, O₂'s fitted energy and H₂ molecules.", "Our list of phases has no other structure of this formula, so none was compared.", "Its gap is called direct or indirect in the zone of the magnetic cell, which is twice as large as the crystal's primitive cell and folds its bands.", "In our tests on oxides, the gap in r²SCAN with a U missed measured ones by 0.5 eV on average, and was about as often too wide as too narrow.", "r²SCAN+U can choose the wrong magnetic order, or give one to a crystal that really has none."], "caution": "Some of these results are doubtful; see the notes after them.", "values": {"formation_energy_eV_per_atom": -1.549, "energy_above_hull_meV_per_atom": 0, "band_gap_eV": 2.2, "gap_is_direct": false, "least_direct_gap_eV": 2.32, "density_g_per_cm3": 4.88, "volume_Å3_per_atom": 9.22, "magnetic_order": "antiferromagnetic", "kind_of_order_is_decided_in_this_method": true, "net_moment_μB_per_formula_unit": 0.0, "dimensions_of_bonding": 3, "is_polar": true, "nearest_neighbours_Å": {"O–H": 1.0, "Mn–O": 1.91, "Ni–O": 2.03}, "neighbours": {"Ni": "6 O (1 at 2.03, 1 at 2.04 and 4 at 2.09 Å) [NiO₆ octahedron, angles 82 to 99°]", "Mn": "5 O (2 at 1.91, 2 at 1.93 and 1 at 2.17 Å) [MnO₅ square pyramid]", "O1": "2 Mn at 1.93 Å and 2 Ni at 2.03 and 2.04 Å", "O2": "1 H at 1.62 Å (bonded to another atom) and 3 Mn (2 at 1.91 and 1 at 2.17 Å, the nearest two 97° apart)", "O3": "1 H at 1.00 Å and 4 Ni at 2.09 Å", "H": "1 O at 1.00 Å, facing 1 O at 1.62 Å (O–H···O 172°)"}, "shortest_distances_of_other_pairs_Å": {"Ni–Ni": 2.64, "Mn–Mn": 2.87, "Ni–Mn": 3.4}, "lowest_mixture_of_other_formulas": [{"formula": "NiMn2O4", "space_group": "P4_122", "share_of_atoms": 0.583, "formation_energy_eV_per_atom": -1.807, "structure_is_by_analogy": true}, {"formula": "Ni(OH)2", "space_group": "P-3m1", "share_of_atoms": 0.417, "formation_energy_eV_per_atom": -1.164, "structure_is_from": "the Materials Project"}], "energy_above_that_mixture_meV_per_atom": -9}, "structure": {"cell": {"a": 2.866, "b": 14.623, "c": 5.281}, "sites": [["Ni", "4a", 0, 0.0015, 0], ["Mn", "4a", 0, 0.3058, 0.2631], ["O", "4a", 0, 0.1059, 0.7443], ["O", "4a", 0, 0.2735, 0.8611], ["O", "4a", 0, 0.4481, 0.7519], ["H", "4a", 0, 0.38, 0.7771]], "relaxed_in": "r²SCAN+U (U = 2.4 eV on Ni and 1.7 eV on Mn)", "before_relaxation": {"source": "a calculated one from the Materials Cloud three-dimensional crystals database, as copied in the data set Massive Atomic Diversity", "space_group": "Cmc2_1", "cell": {"a": 2.855, "b": 14.226, "c": 5.19}, "sites": [["Ni", "4a", 0, 0.002, 0], ["Mn", "4a", 0, 0.3076, 0.2638], ["O", "4a", 0, 0.1026, 0.7445], ["O", "4a", 0, 0.2738, 0.8706], ["O", "4a", 0, 0.4483, 0.7532], ["H", "4a", 0, 0.3759, 0.7824]]}}, "notes_on_the_results": {"notes": ["Through its 6 O, Ni shares faces with 2 Ni, edges with 2 Ni, and corners with 4 Ni (Ni–O–Ni 137°) and 4 Mn. Through its 5 O, Mn shares edges with 2 Mn, and corners with 4 Ni and 4 Mn (Mn–O–Mn 113°).", "The relaxed crystal is itself among the listed phases, one from our own calculations.", "In its magnetic order, a distortion shifts atoms by up to 0.01 Å, which is averaged out in the structure that is given.", "Occupations of the d shells' natural orbitals, out of 1 for each spin, with U = 1.7 eV on Mn and 2.4 eV on Ni: Ni, majority 1.00 × 4, 0.99 and minority 1.00 × 2, 0.99, 0.16, 0.14; Mn, majority 1.00, 0.99 × 2, 0.97, 0.47 and minority 0.26, 0.12, 0.09, 0.08, 0.07.", "The electrons with a U may settle in several states, and this is the lowest that a search found in this cell."]}, "run_times": {"relaxation_and_ground_state": ["r²SCAN+U single point, 17 runs (spin-polarised): from 14 s (12 atoms, 135 k-points) to 50 s (12 atoms, 360 k-points) on 4 vCPUs (AMD EPYC), summing to 6.5 min.", "r²SCAN+U single point, 6 runs (24 atoms, spin-polarised): from 9 s (72 k-points, light settings) to 27 s (180 k-points) on 16 vCPUs (AMD EPYC), summing to 96 s.", "r²SCAN+U search for the lowest filling of the orbitals, 2 runs (spin-polarised, light settings): 16 s (24 atoms, 12 k-points) and 43 s (12 atoms, 36 k-points) on 4 vCPUs (AMD EPYC).", "r²SCAN+U relaxation, 2 runs (spin-polarised, 7 steps): 15 s (12 atoms, 135 k-points) and 25 s (24 atoms, 48 k-points) on 16 vCPUs (AMD EPYC).", "r²SCAN+U single point with band energies, 3 runs (24 atoms, 180 k-points, spin-polarised): from 20 s (bands at 9 k-points) to 47 s (bands at 101 k-points) on 16 vCPUs (AMD EPYC), summing to 97 s.", "Together these used 92 vCPU-minutes."]}}